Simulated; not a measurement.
{"formula": "Mg6Sn2Si", "space_group": "Immm", "property": "refractive index and optical absorption", "method": {"name": "r²SCAN by independent particles, moved to HSE06's gap, without excitons, local fields, phonons or spin–orbit coupling", "program": "dft", "known_error": "In our tests on 54 crystals with direct gaps over 1.2 eV, it missed the refractive index measured below the gap by 3% on average, while Abbe numbers were about a quarter too high, and absorption near the edge was often only half the measured."}, "notes": ["Coordinates of k are in the reciprocal axes of the conventional cell."], "caution": "Some of these results are doubtful; see the notes after them.", "values": {"refractive_index_at_long_wavelengths": 3.83, "electronic_permittivity": 14.7, "refractive_index_at_589_nm": 5.52, "refractive_index_at_589_nm_by_polarisation": {"along a": 5.48, "along b": 5.52, "along c": 5.55}, "birefringence_at_long_wavelengths": 0.021, "birefringence_at_589_nm": 0.071, "abbe_number": null, "onset_of_direct_absorption_at_1_per_μm_eV": 1.79, "onset_above_band_gap_eV": 1.45, "onset_of_direct_absorption_at_10_per_μm_eV": 2.22, "direct_absorption_at_589_nm_per_μm": 3.4, "efficiency_of_an_ideal_solar_cell_0.5_μm_thick_by_direct_absorption_percent": 2.3}, "structure": {"cell": {"a": 4.684, "b": 6.629, "c": 14.027}, "sites": [["Mg", "4g", 0, 0.2629, 0], ["Mg", "8l", 0, 0.2428, 0.3399], ["Sn", "4i", 0, 0, 0.1662], ["Si", "2c", 0.5, 0.5, 0]], "relaxed_in": "r²SCAN", "starting_structure": "a calculated one from the Materials Project"}, "ground_state": {"method": "r²SCAN", "program": "dft", "energy_above_hull_meV_per_atom": 11, "magnetic_order": "none"}, "notes_on_the_results": {"notes": ["Every transition is moved up by 0.06 eV, which makes the least direct gap 0.48 eV, as in HSE06. The band gap in HSE06 is 0.34 eV, and without phonons nothing is absorbed between the two.", "The transition across r²SCAN's least direct gap, at a point near k = (0, 0, 0.78), is forbidden or nearly so: its Kane energy 2|p|²/m is under 0.01 eV. The first transition at that point whose mean Kane energy is 1 eV or more lies 2.12 eV higher.", "Direct absorption that is under 1 per μm, but can still matter in a thick piece, begins at the least direct gap of 0.48 eV.", "Some polarisation reaches 1 per μm at 1.73 eV, and at 1.83 eV all of them do, a spread of 0.10 eV. By axis, it is first reached at 1.83 eV along a, 1.73 eV along b and 1.78 eV along c.", "Up to 7 eV, the mean ε₂, smoothed, has a peak of 64 at 2.8 eV.", "Light of 589 nm lies above the direct gap, so the index there is the real part of a complex one, which we haven't tested and which can change fast with the wavelength. The mean index rises by 2.3393 from 656 to 486 nm, for an Abbe number of 1.9, which doesn't count, since the crystal absorbs at or near those wavelengths.", "Sunlight (AM1.5G) offers 68.0 mA/cm² above the band gap of 0.34 eV, of which a film 500 nm thick on a mirror, with no reflection at its front, absorbs 27.7 by direct transitions. With only the radiative loss of a perfect absorber with that gap, a film's efficiency would be 2.3%.", "Spin–orbit coupling, which is left out, narrows the band gap by 0.11 eV, but hardly changes the least direct one. A solar cell's efficiency could be far from this one.", "The onsets share the error of HSE06's gap. In our tests on 27 semiconductors to which it gave under 1 eV, HSE06 missed the measured gap by 0.2 eV on average.", "The remaining notes are on the crystal's structure and ground state.", "In r²SCAN, a gap as narrow as this crystal's is often half the real one, or less."]}, "run_times": {"this_property": ["HSE06 single point with band energies, 2 runs (9 atoms, 72 k-points): 18 s (bands at 3 k-points) and 30 s (bands at 4 k-points) on 16 vCPUs (AMD EPYC).", "r²SCAN single point with independent-particle optics, 2 runs (9 atoms, 144 k-points): 13 s (1 k-point for the optics, 12 empty bands) and 2.2 min (41 empty bands) on 4 vCPUs (AMD EPYC).", "Together these used 23 vCPU-minutes."]}}